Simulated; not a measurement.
{"formula": "C6H12N2O8", "space_group": "P2_1/c", "property": "Bader charges", "method": {"name": "r²SCAN+rVV10, with Bader's analysis of the density", "program": "our DFT code", "known_error": "In our tests on over 100 crystals, our DFT code's and VASP's mean charges of an element differed by 0.01 e in the median, and by about 0.3 e at most, in perchlorates, where our DFT code's match a calculation with all the electrons."}, "notes": ["Sites are numbered by element in the order of the structure's list, and are given only where an element's atoms differ by 0.05 e or more.", "A Bader charge is not an oxidation state: in a salt it's usually smaller, and in an alloy it also counts how the atoms share the space.", "Our own script averages the atoms' charges, and gives any maximum of the density on a bond between two like atoms of a non-metal or metalloid to those atoms.", "The remaining notes are on the crystal's structure and ground state.", "In a crystal of molecules, the gap in r²SCAN+rVV10 was typically 35 to 45% narrower than by G₀W₀ in our tests."], "structure": {"cell": {"a": 4.835, "b": 9.661, "c": 11.328, "beta": 108.46}, "sites": [["C", "4e", 0.0099, 0.0983, 0.2036], ["C", "4e", 0.2541, 0.1716, 0.1737], ["C", "4e", 0.3983, 0.5415, 0.0282], ["H", "4e", 0.0017, 0.7471, 0.4955], ["H", "4e", 0.1307, 0.5521, 0.1515], ["H", "4e", 0.1745, 0.1004, 0.9909], ["H", "4e", 0.296, 0.2282, 0.7196], ["H", "4e", 0.3596, 0.25, 0.5246], ["H", "4e", 0.4493, 0.1079, 0.2084], ["O", "4e", 0.0238, 0.1151, 0.3191], ["O", "4e", 0.1751, 0.5294, 0.3733], ["O", "4e", 0.3071, 0.0243, 0.605], ["O", "4e", 0.3396, 0.6642, 0.9953], ["N", "4e", 0.1911, 0.1921, 0.039]], "relaxed_in": "r²SCAN+rVV10", "starting_structure": "a measured one from the Crystallography Open Database"}, "values": {"mean_charges_e": {"C": 1.26, "H": 0.41, "O": -1.26, "N": -1.17}, "charges_of_unlike_sites_e": {"C1": 1.72, "C2": 0.3, "C3": 1.75, "H1": 0.51, "H2": 0.66, "H3": 0.5, "H4": 0.12, "H5": 0.53, "H6": 0.12}, "mean_basin_volumes_Å3": {"C": 5.9, "H": 3.3, "O": 16.6, "N": 12.7}}, "ground_state": {"method": "r²SCAN+rVV10", "program": "our DFT code", "energy_above_hull_meV_per_atom": 108, "magnetic_order": "none"}, "notes_on_the_results": {"notes": ["The basins leave out 7% of the cell, where the density is under 0.001 electrons per bohr³.", "The remaining notes are on the crystal's structure and ground state.", "Its volume ends 5% smaller than in the measured structure from which it began. The calculation leaves out thermal and zero-point expansion."]}, "run_times": {"this_property": ["Our DFT code, r²SCAN+rVV10 single point with Bader charges (56 atoms, 84 k-points): 25 s on 16 vCPUs (Intel Xeon)."]}}